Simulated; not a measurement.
{"formula": "Ca2PdInO6", "space_group": "P2_1/c", "property": "magnetic ground state among collinear orders", "method": {"name": "r²SCAN", "program": "dft", "known_error": "On oxides and halides that come out as metals without a U in our tests, it told rightly whether a magnet has a net moment or is an antiferromagnet in 25 of 44, and gave moments to 32 of 38 that have no magnetic order. Its competing phases and elements may have used any of our builds. Put on one zero, their energies agreed within 0.13 meV per atom in nine of ten, but about one magnetic run in fifty ended in another state."}, "notes": ["The moments are spins alone, and a site's is that within a sphere whose radius is about 0.4 of its atom's shortest bond.", "A label such as O1 counts that element's sites, in the structure's order.", "Without a U, r²SCAN can turn an insulating oxide or halide with moments into a metal.", "r²SCAN can give a metal moments that are too large, or that the real one lacks, and can choose the wrong order."], "caution": "Some of these results are doubtful; see the notes after them.", "values": {"magnetic_order": "ferromagnetic", "kind_of_order_is_decided_in_this_method": true, "net_moment_μB_per_formula_unit": 0.99, "magnetisation_T": 0.095, "site_moments_μB": {"Pd": 0.27, "O1": 0.13, "O2": 0.11, "O3": 0.09}, "spin_polarisation_at_fermi_level_percent": -83, "list_of_orders": [{"order": "parallel spins", "energy_meV_per_magnetic_atom": 0}, {"order": "spins opposed in all of the Pd–Pd pairs at 5.48 Å and none at 5.54 Å", "energy_meV_per_magnetic_atom": 9.7}, {"order": "spins opposed in none of the Pd–Pd pairs at 5.48 Å and half at 5.54 Å", "energy_meV_per_magnetic_atom": 13.0}, {"order": "spins opposed in all of the Pd–Pd pairs at 5.48 Å and half at 5.54 Å (0.2 μB on Pd)", "energy_meV_per_magnetic_atom": 13.4}]}, "structure": {"cell": {"a": 5.478, "b": 5.696, "c": 9.503, "beta": 124.74}, "sites": [["Ca", "4e", 0.2332, 0.0626, 0.7501], ["Pd", "2a", 0, 0, 0], ["In", "2d", 0.5, 0, 0.5], ["O", "4e", 0.1225, 0.2101, 0.4399], ["O", "4e", 0.2386, 0.6897, 0.4443], ["O", "4e", 0.3505, 0.0409, 0.2396]], "relaxed_in": "r²SCAN", "starting_structure": "a calculated one from the Alexandria database"}, "ground_state": {"method": "r²SCAN", "program": "dft", "energy_above_hull_meV_per_atom": 85}, "notes_on_the_results": {"notes": ["By their coarse meshes of k-points, the list's energies can be several meV off.", "The polarisation is averaged over about 0.1 eV, and is negative since it favours the minority spin.", "This is the lowest state found from ten collinear starts. The list's distances and energies, per Pd, are from rougher runs with fewer k-points, on the structure relaxed from parallel spins. With the full k-points, and relaxed only where that promised a gain, the best other state lies 10.1 meV per Pd higher. The list leaves out the state without moments, which lies at +16.8.", "The majority spin has a gap of 1.80 eV, with the Fermi level within 0.05 eV of its lower edge."]}}